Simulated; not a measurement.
{"formula": "KCa2Ta3O10", "space_group": "P4/mmm", "property": "band gap", "method": {"name": "HSE06, without phonons or spin–orbit coupling, but for the values that name the coupling", "program": "dft", "known_error": "In our tests on 25 oxides of early transition metals to which it gave 2 to 4 eV, HSE06 missed the measured gap, mostly an edge of absorption, by 0.4 eV on average, and was usually too wide."}, "notes": ["The change that spin–orbit coupling makes to the gap is from HSE06 made self-consistent with it."], "caution": "The crystal's structure or ground state is in some doubt; see the notes after the results.", "values": {"band_gap_eV": 3.7, "gap_type": "indirect", "valence_top_at": "M", "conduction_bottom_at": "Γ", "least_direct_gap_eV": 4.08, "least_direct_gap_at": "Γ", "band_gap_with_spin_orbit_eV": 3.68, "least_direct_gap_with_spin_orbit_eV": 4.02}, "structure": {"cell": {"a": 3.896, "c": 15.029}, "sites": [["K", "1a", 0, 0, 0], ["Ca", "2g", 0, 0, 0.3492], ["Ta", "1d", 0.5, 0.5, 0.5], ["Ta", "2h", 0.5, 0.5, 0.2168], ["O", "2e", 0, 0.5, 0.5], ["O", "2h", 0.5, 0.5, 0.0985], ["O", "2h", 0.5, 0.5, 0.3701], ["O", "4i", 0, 0.5, 0.2454]], "relaxed_in": "r²SCAN", "starting_structure": "a guess, made by putting other elements into a known structure and scaling its cell"}, "ground_state": {"method": "r²SCAN", "program": "dft", "energy_above_hull_meV_per_atom": 71, "band_gap_eV": 2.74, "band_gap_with_spin_orbit_eV": 2.72, "magnetic_order": "none"}, "notes_on_the_results": {"notes": ["The remaining notes are on the crystal's structure and ground state.", "Another structure of this formula, one from the Materials Project in space group Amm2, lies 8 meV per atom below the crystal."]}, "run_times": {"this_property": ["HSE06 single point with band energies, 2 runs (16 atoms): 10 s (18 k-points, bands at 1 k-point) and 15 s (36 k-points, bands at 4 k-points) on 16 vCPUs (Intel Xeon).", "HSE06+SOC single point with band energies (16 atoms, 18 k-points, bands at 1 k-point): 1.7 min on 16 vCPUs (Intel Xeon).", "Together these used 34 vCPU-minutes."]}}